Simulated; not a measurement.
{"formula": "Ni3Bi4", "space_group": "C2/m", "property": "orbital make-up of the electronic states", "method": {"name": "r²SCAN, with Löwdin's projections of the states", "program": "our DFT code", "known_error": "In our tests on 61 crystals, our DFT code and VASP agreed within 0.05 eV on a centre and 1 point on a share nine times in ten, but another choice of orbitals often changes a share by 10 to 60% of itself, and typically moves a centre by 0.1 eV, or by 0.3 for an early metal's d and 0.7 for a metal's p."}, "notes": ["Our DFT code projects the states on free atoms' orbitals, made orthogonal by Löwdin's method, and our own script averages over energy, so counts and shares are approximate.", "A shell's centre is the mean energy of the middle 80% of its filled states, over all its element's atoms, and its marks are the means around their 10% and 90% points. Its count includes its share of the bonds, so a formally empty shell has one too.", "Energies are from the Fermi level, and states are counted down to −12 eV, or −17 for Bi 6s and Bi 6p. A shell may have gaps between its marks, so its centre is a mean and needn't be a level. Weight in a distant band can pull a mark far out, and the centre too.", "Densities of states are of both spins, and are converged to about 5%, except beside narrow peaks and in dips. Those at the Fermi level are averaged over about 0.1 eV, so beside a steep edge they take in its tail.", "The rest of the states lies in shells that aren't named, such as most elements' outer s, or in no orbital, as between the atoms. Most metals' empty p shells aren't projected on, so their neighbours' counts and shares take in part of that weight.", "These states are calculated without spin–orbit coupling, which would split Bi 6p."], "values": {"filled_shells": {"Ni 3d": {"electrons_per_atom": 8.9, "centre_eV": -1.89, "lower_mark_eV": -3.1, "upper_mark_eV": -0.9}, "Bi 6s": {"electrons_per_atom": 1.9, "centre_eV": -11.13, "lower_mark_eV": -12.6, "upper_mark_eV": -6.4}, "Bi 6p": {"electrons_per_atom": 3.3, "centre_eV": -3.23, "lower_mark_eV": -6.2, "upper_mark_eV": -0.8}}, "states_at_the_fermi_level_per_eV_per_atom": 0.56, "mean_states_per_eV_per_atom_in_ranges_from_the_fermi_level": {"−1.5 to 0 eV": 0.99, "−0.3 to 0 eV": 0.55, "0 to 0.3 eV": 0.52, "0 to 1.5 eV": 0.44}, "shares_at_the_fermi_level_percent": {"Bi 6p": 46, "Ni 3d": 44, "Bi 6s": 5, "the rest": 5}, "states_at_the_fermi_level_per_eV_per_atom_of_its_element": {"Ni 3d": 0.56, "Bi 6s": 0.048, "Bi 6p": 0.45}}, "structure": {"cell": {"a": 12.742, "b": 4.035, "c": 6.939, "beta": 122.19}, "sites": [["Ni", "2a", 0, 0, 0], ["Ni", "4i", 0.2454, 0, 0.2491], ["Bi", "4i", 0.1308, 0, 0.4718], ["Bi", "4i", 0.3745, 0, 0.0451]], "relaxed_in": "r²SCAN", "starting_structure": "a calculated one from the Open Quantum Materials Database"}, "ground_state": {"method": "r²SCAN", "program": "our DFT code", "energy_above_hull_meV_per_atom": 16, "magnetic_order": "none"}, "notes_on_the_results": {"notes": ["Within 1.5 eV of the Fermi level the density of states, per eV and atom and averaged over about 0.1 eV, is highest (2.36) at the lower end of that range. Within 1.5 eV of the Fermi level it is lowest (0.39) at +0.80 eV."]}, "run_times": {"this_property": ["Our DFT code, r²SCAN single point with density of states (7 atoms, 10×10×10 k-mesh, 19×19×19 k-mesh for the density of states): 86 s on 16 vCPUs (AMD EPYC)."]}}